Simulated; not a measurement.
{"series": "Ions by the loss of X from CoClX, in the gas", "what_changes": "the ligand X", "about": "These values are gathered from the members' own records, and the series may have further members that aren't given here. A pair of members is compared in the methods that have both. The methods disagree on it if two put it in opposite orders, each by more than any stated margin, and it's otherwise too close to tell if one is within that margin. Signs are counted likewise. A percentage is null where the mean size is within the margin. Agreement between methods doesn't show that they're right.", "quantities": [{"quantity": "the threshold at 0 K of dissociative attachment, with the electron on what is lost, in eV", "methods_and_checks": ["A threshold is the least energy that an electron has to bring for the parts at rest, with no barrier or resonance calculated, and a negative one means that the step gives out energy. Single points in PySCF, in a triple-zeta basis with diffuse functions (quadruple zeta for CCSD(T)), on ωB97X-D3(BJ) structures, with a shared spin–orbit shift and, unless the value is vertical, zero-point energy. A member may never have been made. Each ion has the lowest form that any start reached. Other isomers weren't searched for, and may lie lower. Thresholds of attachment aren't checked against measurements."], "members": [{"member": "e⁻ + CoHCl → CoCl + H⁻ (X = H)", "note": "In the reference determinant of CCSD(T), CoCl is a mixture of spins (⟨S²⟩ is 2.62, against 2.00 for a pure triplet), which makes CCSD(T) and B2GP-PLYP-D3(BJ) less sure. In B2GP-PLYP-D3(BJ), CoCl slid away from the electronic state that it started in.", "ωB97M-V": 1.84, "PBE0-D3(BJ)": 2.07, "r²SCAN-D4": 1.94, "B2GP-PLYP-D3(BJ)": 2.55, "CCSD(T)": 2.14}, {"member": "e⁻ + CoFCl → CoCl + F⁻ (X = F)", "note": "In the reference determinant of CCSD(T), CoCl is a mixture of spins (⟨S²⟩ is 2.62, against 2.00 for a pure triplet), which makes CCSD(T) and B2GP-PLYP-D3(BJ) less sure. In B2GP-PLYP-D3(BJ), CoCl slid away from the electronic state that it started in.", "ωB97M-V": 1.63, "PBE0-D3(BJ)": 1.8, "r²SCAN-D4": 1.78, "B2GP-PLYP-D3(BJ)": 2.13, "CCSD(T)": 1.98}, {"member": "e⁻ + CoCl2 → CoCl + Cl⁻ (X = Cl)", "note": "In the reference determinant of CCSD(T), CoCl is a mixture of spins (⟨S²⟩ is 2.62, against 2.00 for a pure triplet), which makes CCSD(T) and B2GP-PLYP-D3(BJ) less sure. In B2GP-PLYP-D3(BJ), CoCl slid away from the electronic state that it started in.", "ωB97M-V": 0.57, "PBE0-D3(BJ)": 0.73, "r²SCAN-D4": 0.77, "B2GP-PLYP-D3(BJ)": 1.09, "CCSD(T)": 0.9}, {"member": "e⁻ + CoClBr → CoCl + Br⁻ (X = Br)", "note": "In the reference determinant of CCSD(T), CoCl is a mixture of spins (⟨S²⟩ is 2.62, against 2.00 for a pure triplet), which makes CCSD(T) and B2GP-PLYP-D3(BJ) less sure. In B2GP-PLYP-D3(BJ), CoCl slid away from the electronic state that it started in.", "ωB97M-V": 0.27, "PBE0-D3(BJ)": 0.44, "r²SCAN-D4": 0.47, "B2GP-PLYP-D3(BJ)": 0.8, "CCSD(T)": 0.58}, {"member": "e⁻ + CoCl(NH2) → CoCl + NH2⁻ (X = NH2, amido)", "note": "In r²SCAN-D4 and B2GP-PLYP-D3(BJ), CoCl(NH2) slid away from the electronic state that it started in. In the reference determinant of CCSD(T), CoCl is a mixture of spins (⟨S²⟩ is 2.62, against 2.00 for a pure triplet), which makes CCSD(T) and B2GP-PLYP-D3(BJ) less sure. Its own record has more doubts.", "ωB97M-V": 2.61, "PBE0-D3(BJ)": 2.84, "r²SCAN-D4": 2.87, "B2GP-PLYP-D3(BJ)": 3.1, "CCSD(T)": 2.89}, {"member": "e⁻ + CoCl(OH) → CoCl + OH⁻ (X = OH, hydroxo)", "note": "In the reference determinant of CCSD(T), CoCl is a mixture of spins (⟨S²⟩ is 2.62, against 2.00 for a pure triplet), which makes CCSD(T) and B2GP-PLYP-D3(BJ) less sure. In B2GP-PLYP-D3(BJ), CoCl slid away from the electronic state that it started in.", "ωB97M-V": 2.34, "PBE0-D3(BJ)": 2.48, "r²SCAN-D4": 2.56, "B2GP-PLYP-D3(BJ)": 2.79, "CCSD(T)": 2.63}], "agreement": {"margin": 0.05, "all methods": {"on_each_member's_sign": {"agree": 6, "disagree": 0}, "on_each_pair's_order": {"agree": 15, "disagree": 0}}, "PBE0-D3(BJ) against ωB97M-V": {"on_each_member's_sign": {"agree": 6, "disagree": 0}, "on_each_pair's_order": {"agree": 15, "disagree": 0}, "mean_difference": 0.183, "mean_absolute_difference_as_percent_of_the_mean_size": 11.9, "mean_absolute_difference_in_changes_between_members_as_percent_of_their_mean_size": 3.8}, "r²SCAN-D4 against ωB97M-V": {"on_each_member's_sign": {"agree": 6, "disagree": 0}, "on_each_pair's_order": {"agree": 15, "disagree": 0}, "mean_difference": 0.188, "mean_absolute_difference_as_percent_of_the_mean_size": 12.2, "mean_absolute_difference_in_changes_between_members_as_percent_of_their_mean_size": 5.9}, "B2GP-PLYP-D3(BJ) against ωB97M-V": {"on_each_member's_sign": {"agree": 6, "disagree": 0}, "on_each_pair's_order": {"agree": 15, "disagree": 0}, "mean_difference": 0.533, "mean_absolute_difference_as_percent_of_the_mean_size": 34.6, "mean_absolute_difference_in_changes_between_members_as_percent_of_their_mean_size": 8.4}, "CCSD(T) against ωB97M-V": {"on_each_member's_sign": {"agree": 6, "disagree": 0}, "on_each_pair's_order": {"agree": 15, "disagree": 0}, "mean_difference": 0.31, "mean_absolute_difference_as_percent_of_the_mean_size": 20.1, "mean_absolute_difference_in_changes_between_members_as_percent_of_their_mean_size": 2.8}}}, {"quantity": "the threshold at 0 K of dissociative ionisation, in eV", "methods_and_checks": ["A threshold is the least energy that an electron has to bring for the parts at rest, with no barrier or resonance calculated, and a negative one means that the step gives out energy. Single points in PySCF, in a triple-zeta basis with diffuse functions (quadruple zeta for CCSD(T)), on ωB97X-D3(BJ) structures, with a shared spin–orbit shift and, unless the value is vertical, zero-point energy. A member may never have been made. Each ion has the lowest form that any start reached. Other isomers weren't searched for, and may lie lower. The check that follows covers only the members that are marked as within it. On 16 measured thresholds of dissociative ionisation (of halomethanes, three hydrides and three carbonyls), ωB97M-V is off by a mean of 0.25 eV (2.1%), which passes the limit of 3% that was set beforehand, as do its trends."], "members": [{"member": "e⁻ + CoHCl → CoCl⁺ + H + 2 e⁻ (X = H)", "ωB97M-V": 11.35, "PBE0-D3(BJ)": 11.24, "r²SCAN-D4": 11.32, "B2GP-PLYP-D3(BJ)": 11.32, "CCSD(T)": 11.41}, {"member": "e⁻ + CoFCl → CoCl⁺ + F + 2 e⁻ (X = F)", "ωB97M-V": 13.71, "PBE0-D3(BJ)": 13.61, "r²SCAN-D4": 13.76, "B2GP-PLYP-D3(BJ)": 13.74, "CCSD(T)": 13.87}, {"member": "e⁻ + CoCl2 → CoCl⁺ + Cl + 2 e⁻ (X = Cl)", "ωB97M-V": 12.91, "PBE0-D3(BJ)": 12.84, "r²SCAN-D4": 13.04, "B2GP-PLYP-D3(BJ)": 12.85, "CCSD(T)": 12.97}, {"member": "e⁻ + CoClBr → CoCl⁺ + Br + 2 e⁻ (X = Br)", "ωB97M-V": 12.25, "PBE0-D3(BJ)": 12.29, "r²SCAN-D4": 12.49, "B2GP-PLYP-D3(BJ)": 12.29, "CCSD(T)": 12.38}, {"member": "e⁻ + CoCl(NH2) → CoCl⁺ + NH2 + 2 e⁻ (X = NH2, amido)", "note": "In r²SCAN-D4 and B2GP-PLYP-D3(BJ), CoCl(NH2) slid away from the electronic state that it started in.", "ωB97M-V": 12.02, "PBE0-D3(BJ)": 11.97, "r²SCAN-D4": 12.1, "B2GP-PLYP-D3(BJ)": 12.01, "CCSD(T)": 12.16}, {"member": "e⁻ + CoCl(OH) → CoCl⁺ + OH + 2 e⁻ (X = OH, hydroxo)", "ωB97M-V": 12.79, "PBE0-D3(BJ)": 12.65, "r²SCAN-D4": 12.87, "B2GP-PLYP-D3(BJ)": 12.79, "CCSD(T)": 12.95}], "agreement": {"margin": 0.05, "all methods": {"on_each_member's_sign": {"agree": 6, "disagree": 0}, "on_each_pair's_order": {"agree": 14, "disagree": 0, "too_close_to_tell": 1}}, "PBE0-D3(BJ) against ωB97M-V": {"on_each_member's_sign": {"agree": 6, "disagree": 0}, "on_each_pair's_order": {"agree": 15, "disagree": 0}, "mean_difference": -0.0717, "mean_absolute_difference_as_percent_of_the_mean_size": 0.7, "mean_absolute_difference_in_changes_between_members_as_percent_of_their_mean_size": 7.4}, "r²SCAN-D4 against ωB97M-V": {"on_each_member's_sign": {"agree": 6, "disagree": 0}, "on_each_pair's_order": {"agree": 15, "disagree": 0}, "mean_difference": 0.0917, "mean_absolute_difference_as_percent_of_the_mean_size": 0.8, "mean_absolute_difference_in_changes_between_members_as_percent_of_their_mean_size": 10.6}, "B2GP-PLYP-D3(BJ) against ωB97M-V": {"on_each_member's_sign": {"agree": 6, "disagree": 0}, "on_each_pair's_order": {"agree": 15, "disagree": 0}, "mean_difference": -0.005, "mean_absolute_difference_as_percent_of_the_mean_size": 0.2, "mean_absolute_difference_in_changes_between_members_as_percent_of_their_mean_size": 4.6}, "CCSD(T) against ωB97M-V": {"on_each_member's_sign": {"agree": 6, "disagree": 0}, "on_each_pair's_order": {"agree": 14, "disagree": 0, "too_close_to_tell": 1}, "mean_difference": 0.118, "mean_absolute_difference_as_percent_of_the_mean_size": 0.9, "mean_absolute_difference_in_changes_between_members_as_percent_of_their_mean_size": 5.4}}}, {"quantity": "the threshold at 0 K of dissociative attachment, with the electron on what remains, in eV", "methods_and_checks": ["A threshold is the least energy that an electron has to bring for the parts at rest, with no barrier or resonance calculated, and a negative one means that the step gives out energy. Single points in PySCF, in a triple-zeta basis with diffuse functions (quadruple zeta for CCSD(T)), on ωB97X-D3(BJ) structures, with a shared spin–orbit shift and, unless the value is vertical, zero-point energy. A member may never have been made. Each ion has the lowest form that any start reached. Other isomers weren't searched for, and may lie lower. Thresholds of attachment aren't checked against measurements."], "members": [{"member": "e⁻ + CoHCl → CoCl⁻ + H (X = H)", "ωB97M-V": 1.24, "PBE0-D3(BJ)": 1.19, "r²SCAN-D4": 1.05, "B2GP-PLYP-D3(BJ)": 1.36, "CCSD(T)": 1.28}, {"member": "e⁻ + CoFCl → CoCl⁻ + F (X = F)", "ωB97M-V": 3.61, "PBE0-D3(BJ)": 3.56, "r²SCAN-D4": 3.5, "B2GP-PLYP-D3(BJ)": 3.78, "CCSD(T)": 3.74}, {"member": "e⁻ + CoCl2 → CoCl⁻ + Cl (X = Cl)", "ωB97M-V": 2.8, "PBE0-D3(BJ)": 2.79, "r²SCAN-D4": 2.77, "B2GP-PLYP-D3(BJ)": 2.89, "CCSD(T)": 2.85}, {"member": "e⁻ + CoClBr → CoCl⁻ + Br (X = Br)", "ωB97M-V": 2.15, "PBE0-D3(BJ)": 2.24, "r²SCAN-D4": 2.23, "B2GP-PLYP-D3(BJ)": 2.33, "CCSD(T)": 2.26}, {"member": "e⁻ + CoCl(NH2) → CoCl⁻ + NH2 (X = NH2, amido)", "note": "In r²SCAN-D4 and B2GP-PLYP-D3(BJ), CoCl(NH2) slid away from the electronic state that it started in.", "ωB97M-V": 1.92, "PBE0-D3(BJ)": 1.92, "r²SCAN-D4": 1.84, "B2GP-PLYP-D3(BJ)": 2.05, "CCSD(T)": 2.03}, {"member": "e⁻ + CoCl(OH) → CoCl⁻ + OH (X = OH, hydroxo)", "ωB97M-V": 2.68, "PBE0-D3(BJ)": 2.6, "r²SCAN-D4": 2.6, "B2GP-PLYP-D3(BJ)": 2.82, "CCSD(T)": 2.83}], "agreement": {"margin": 0.05, "all methods": {"on_each_member's_sign": {"agree": 6, "disagree": 0}, "on_each_pair's_order": {"agree": 14, "disagree": 0, "too_close_to_tell": 1}}, "PBE0-D3(BJ) against ωB97M-V": {"on_each_member's_sign": {"agree": 6, "disagree": 0}, "on_each_pair's_order": {"agree": 15, "disagree": 0}, "mean_difference": -0.0167, "mean_absolute_difference_as_percent_of_the_mean_size": 1.9, "mean_absolute_difference_in_changes_between_members_as_percent_of_their_mean_size": 6.9}, "r²SCAN-D4 against ωB97M-V": {"on_each_member's_sign": {"agree": 6, "disagree": 0}, "on_each_pair's_order": {"agree": 15, "disagree": 0}, "mean_difference": -0.0683, "mean_absolute_difference_as_percent_of_the_mean_size": 4.0, "mean_absolute_difference_in_changes_between_members_as_percent_of_their_mean_size": 10.6}, "B2GP-PLYP-D3(BJ) against ωB97M-V": {"on_each_member's_sign": {"agree": 6, "disagree": 0}, "on_each_pair's_order": {"agree": 15, "disagree": 0}, "mean_difference": 0.138, "mean_absolute_difference_as_percent_of_the_mean_size": 5.8, "mean_absolute_difference_in_changes_between_members_as_percent_of_their_mean_size": 4.1}, "CCSD(T) against ωB97M-V": {"on_each_member's_sign": {"agree": 6, "disagree": 0}, "on_each_pair's_order": {"agree": 14, "disagree": 0, "too_close_to_tell": 1}, "mean_difference": 0.0983, "mean_absolute_difference_as_percent_of_the_mean_size": 4.1, "mean_absolute_difference_in_changes_between_members_as_percent_of_their_mean_size": 5.3}}}]}